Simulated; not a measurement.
{"material": "amorphous SiO₂/largely crystalline HfO₂ with an oxide layer of 75% In and 25% Ta", "family": "dipole layers between amorphous silica and largely crystalline hafnia", "design": {"dopant": "Ta", "codopant": "In", "share": 75}, "added_cations_1e14_per_cm2": {"In": 5.44, "Ta": 1.81}, "method": "Learned potentials made this structure. NEP89 quenched the two films, and PET-MAD relaxed them, and then, with every mass set to 25 u, melted the middle of the stack at 5000 K, held it at 3200 K for 4.5 ps, cooled it to 1400 K in 9 ps and then to 100 K, and relaxed it. r²SCAN at 500 eV (PAW, Γ point, dipole correction) then relaxed it for up to 12 steps, towards 0.12 eV/Å. Atoms tagged 0 stayed where the potentials put them, and those tagged 2 moved as one body. The undoped stacks' and crystalline oxides' values were calculated beforehand in the DFT code, with the same PAW files. A threshold shift is the vacuum step of a blank, which is the same stack with a layer of HfO₂, less this stack's.", "check_against_measurements": "This method missed its check: for six elements, differences between mean shifts were 0.32 V off, where 0.25 was allowed and predicting no change gives 0.44. That supports a large change's direction, and not its size. The other quantities are unchecked. No measured shift was compared for In.", "limits": "There is no silicon channel, gate metal or fixed charge, and the layer was put at the interface by hand. The potentials have no explicit long-range electrostatics. PET-MAD's energies favour large dipoles more than r²SCAN's do, so it probably exaggerates differences between layers. The slab's free faces can set its gap. The melt's height is fixed by an assumed volume for each oxide, which the added thickness mostly repeats.", "note": "This is one small glass. Its step scatters from glass to glass by 0.6 to 1.2 V, depending on the layer, so only the mean of many is a prediction. A state's shares are as the DFT code divides it among the atoms, and another division would give other shares.", "zero_of_the_shifts": "The blank only adds HfO₂ to HfO₂, which should shift nothing, yet its vacuum step lies 0.26 ± 0.05 V from that of the stack with no layer, for an unknown cause. So the zero of these shifts is unsure by about that much, and those from the blank were mostly more negative than the measured ones. This layer's mean shift is negative from the blank and positive from the stack with no layer, so the calculation doesn't show which way it moves a threshold.", "threshold_shift_of_all_cells_V": {"mean": -0.159, "standard_error": 0.066, "cells": 127, "mean_from_the_stack_with_no_layer": 0.106}, "r2SCAN": {"vacuum_step_hafnia_less_silica_eV": -2.253, "slab_gap_eV": 3.23, "highest_filled_state_shares": {"O": 0.95, "Si": 0.03, "Hf": 0.0, "In": 0.01, "Ta": 0.0}, "lowest_empty_state_shares": {"O": 0.54, "Si": 0.01, "Hf": 0.09, "In": 0.34, "Ta": 0.02}, "threshold_shift_V": 0.825, "largest_force_left_eV_per_angstrom": 0.063, "dopants": {"In": {"effective_coordination_number": 5.0, "oxygen_bond_angstrom": 2.136, "share_of_its_oxygens_on_Si": 0.23, "share_of_its_oxygens_on_Hf": 0.64}, "Ta": {"effective_coordination_number": 4.49, "oxygen_bond_angstrom": 1.926, "share_of_its_oxygens_on_Si": 0.2, "share_of_its_oxygens_on_Hf": 0.7}}, "Si_O_Si_bridges": 44, "oxygens_on_one_Si": 8, "O_O_bonds": 0}, "structure_from_the_learned_potentials": {"cell_angstrom": [10.5, 10.5, 29.0], "elements": "O Si Si Si O O O Si O O O Si Si O Si O Si Si Si O Si O O Si O O O Si Si O O O O O Si O O Si O O Si O O O O Si O O Si O O O O Si O Si O O O Si Si O O Si O O O O O O O O O O O O O O O Hf O O O Hf O O O Hf O O Hf O Hf O O O O Hf O O O Hf O O Hf O O Hf Hf Hf O O O Hf O Hf O O O O O Hf Hf Hf Hf O O O Hf Hf O O Hf O O O Hf Hf Hf O Hf O O O In O In O O Ta Ta In O O O O O O In In O O O O In O", "tags": "0011110000011011100100011010011000111010011111001101010011111000110111101221211111121212122121112112222112212112212122121212211112221222112122211111111111111111111111", "positions_angstrom": [[3.377, 3.662, 5.786], [4.443, 4.417, 6.77], [7.276, 6.682, 8.91], [3.248, 10.292, 12.148], [10.483, 9.55, 18.267], [2.408, 6.997, 11.521], [4.053, 10.207, 8.234], [3.452, 9.07, 7.232], [10.32, 10.194, 5.599], [0.429, 7.787, 6.883], [9.6, 4.135, 7.097], [4.839, 8.048, 13.61], [4.75, 9.846, 9.719], [0.727, 4.237, 5.142], [5.402, 3.365, 12.362], [4.052, 0.326, 10.824], [1.238, 8.062, 11.205], [1.226, 7.245, 8.231], [0.24, 4.218, 8.216], [4.429, 3.134, 13.594], [5.361, 7.169, 6.714], [0.87, 9.965, 8.054], [9.397, 2.346, 5.108], [8.921, 8.146, 12.575], [0.782, 1.348, 9.853], [4.699, 8.564, 6.327], [8.523, 4.264, 12.287], [9.644, 3.925, 5.51], [10.428, 0.563, 8.729], [1.908, 9.497, 11.62], [9.054, 10.456, 9.377], [4.219, 6.012, 6.647], [7.773, 5.666, 7.742], [6.551, 6.678, 5.722], [0.934, 2.855, 10.5], [4.802, 3.228, 10.852], [10.299, 3.714, 9.662], [0.819, 9.331, 6.554], [6.695, 2.353, 12.47], [2.749, 7.837, 8.069], [1.814, 3.294, 5.989], [8.169, 7.998, 9.238], [2.693, 0.892, 13.196], [4.372, 9.48, 13.007], [6.08, 4.86, 12.444], [3.957, 7.006, 11.034], [6.019, 4.172, 6.377], [0.948, 5.666, 8.327], [7.93, 9.443, 9.969], [6.389, 9.963, 9.717], [9.992, 1.498, 7.476], [10.426, 7.799, 12.092], [1.41, 1.772, 5.578], [3.837, 4.088, 9.883], [2.364, 9.515, 6.103], [7.235, 5.285, 6.232], [4.911, 7.07, 12.337], [2.346, 3.568, 10.159], [0.759, 7.873, 9.666], [7.991, 3.01, 13.194], [7.465, 5.456, 11.864], [4.112, 3.984, 8.294], [5.928, 7.349, 8.242], [10.37, 1.303, 5.894], [7.232, 5.801, 10.275], [0.697, 2.898, 12.044], [1.483, 3.366, 7.586], [8.214, 9.237, 11.573], [4.326, 8.344, 10.193], [6.759, 0.989, 15.234], [4.125, 5.658, 10.196], [8.346, 4.826, 5.116], [8.581, 4.052, 19.814], [3.346, 5.356, 22.074], [10.345, 0.104, 22.071], [8.367, 9.27, 19.585], [6.844, 7.883, 21.884], [5.224, 4.056, 19.815], [1.55, 3.99, 19.964], [3.366, 8.144, 19.788], [4.982, 6.732, 20.159], [1.765, 2.813, 15.202], [3.769, 10.477, 16.028], [10.346, 3.882, 23.46], [1.593, 9.278, 20.237], [8.594, 2.588, 23.831], [8.619, 1.489, 20.101], [1.595, 1.218, 22.354], [3.348, 4.389, 18.167], [5.094, 7.84, 23.839], [3.346, 3.88, 23.456], [10.346, 4.232, 17.848], [5.097, 1.217, 22.354], [8.381, 6.691, 16.37], [1.604, 6.81, 20.174], [5.154, 9.336, 19.685], [3.344, 2.629, 21.87], [8.762, 0.326, 18.25], [5.075, 1.583, 20.167], [1.599, 5.028, 23.89], [3.345, 0.102, 22.068], [8.595, 6.474, 22.371], [1.594, 2.588, 23.824], [6.867, 6.792, 18.379], [3.23, 8.469, 16.368], [8.596, 10.284, 23.887], [10.346, 5.358, 22.078], [6.727, 8.167, 19.855], [10.344, 9.137, 23.466], [1.6, 0.216, 18.844], [0.081, 1.546, 18.308], [5.095, 2.586, 23.826], [10.338, 2.633, 21.872], [8.616, 5.55, 18.399], [5.096, 5.027, 23.889], [10.348, 8.112, 19.783], [10.336, 7.884, 21.885], [8.593, 7.841, 23.846], [8.645, 2.025, 16.843], [6.844, 2.631, 21.871], [3.385, 6.991, 18.021], [8.595, 1.221, 22.356], [6.802, 2.728, 19.675], [5.098, 6.469, 22.367], [6.847, 3.88, 23.459], [8.316, 9.517, 16.659], [3.132, 9.518, 18.245], [6.921, 4.06, 17.832], [4.803, 0.367, 17.817], [3.345, 9.136, 23.463], [6.847, 5.356, 22.076], [1.596, 10.283, 23.884], [10.335, 2.973, 19.8], [5.094, 10.283, 23.885], [1.593, 7.841, 23.838], [8.597, 5.029, 23.891], [5.035, 5.502, 18.35], [3.399, 2.956, 19.746], [6.846, 9.135, 23.465], [1.571, 1.531, 20.334], [1.596, 6.47, 22.368], [6.846, 0.103, 22.071], [3.343, 7.881, 21.882], [8.69, 6.723, 20.189], [8.582, 0.177, 14.758], [1.372, 8.211, 16.078], [3.655, 1.839, 14.953], [5.549, 8.875, 17.081], [7.506, 3.564, 14.721], [6.612, 7.53, 16.233], [6.885, 2.564, 16.216], [0.179, 2.55, 16.44], [3.766, 7.598, 14.71], [5.01, 2.278, 16.628], [6.749, 1.162, 18.195], [9.066, 1.832, 13.456], [10.327, 6.821, 18.18], [9.077, 8.767, 14.079], [1.592, 5.518, 18.449], [0.78, 1.689, 13.608], [5.506, 6.086, 16.385], [3.144, 1.532, 18.32], [6.272, 8.073, 14.432], [0.055, 0.663, 15.325], [9.906, 8.185, 16.238], [8.026, 6.798, 12.574]]}, "structure_after_r2SCAN": {"cell_angstrom": [10.5, 10.5, 29.0], "elements": "O Si Si Si O O O Si O O O Si Si O Si O Si Si Si O Si O O Si O O O Si Si O O O O O Si O O Si O O Si O O O O Si O O Si O O O O Si O Si O O O Si Si O O Si O O O O O O O O O O O O O O O Hf O O O Hf O O O Hf O O Hf O Hf O O O O Hf O O O Hf O O Hf O O Hf Hf Hf O O O Hf O Hf O O O O O Hf Hf Hf Hf O O O Hf Hf O O Hf O O O Hf Hf Hf O Hf O O O In O In O O Ta Ta In O O O O O O In In O O O O In O", "tags": "0011110000011011100100011010011000111010011111001101010011111000110111101221211111121212122121112112222112212112212122121212211112221222112122211111111111111111111111", "positions_angstrom": [[3.377, 3.662, 5.786], [4.443, 4.417, 6.77], [7.268, 6.686, 8.89], [3.153, 10.358, 12.045], [10.214, 9.575, 18.05], [2.393, 7.06, 11.525], [4.053, 10.207, 8.234], [3.452, 9.07, 7.232], [10.32, 10.194, 5.599], [0.429, 7.787, 6.883], [9.6, 4.135, 7.097], [4.739, 8.123, 13.497], [4.74, 9.888, 9.703], [0.727, 4.237, 5.142], [5.296, 3.41, 12.341], [4.002, 0.394, 10.759], [1.198, 8.082, 11.177], [1.226, 7.245, 8.231], [0.24, 4.218, 8.216], [4.397, 3.206, 13.635], [5.361, 7.169, 6.714], [0.87, 9.965, 8.054], [9.397, 2.346, 5.108], [8.878, 8.1, 12.52], [0.767, 1.368, 9.855], [4.699, 8.564, 6.327], [8.44, 4.19, 12.134], [9.644, 3.925, 5.51], [10.428, 0.563, 8.729], [1.82, 9.549, 11.536], [9.057, 10.451, 9.389], [4.219, 6.012, 6.647], [7.773, 5.666, 7.742], [6.551, 6.678, 5.722], [0.868, 2.886, 10.485], [4.663, 3.289, 10.861], [10.231, 3.717, 9.641], [0.819, 9.331, 6.554], [6.538, 2.338, 12.347], [2.749, 7.837, 8.069], [1.814, 3.294, 5.989], [8.164, 7.999, 9.229], [2.557, 0.952, 13.08], [4.272, 9.549, 12.905], [6.029, 4.876, 12.434], [3.923, 7.054, 10.981], [6.019, 4.172, 6.377], [0.948, 5.666, 8.327], [7.916, 9.446, 9.945], [6.381, 9.987, 9.717], [9.992, 1.498, 7.476], [10.401, 7.802, 12.082], [1.41, 1.772, 5.578], [3.748, 4.145, 9.851], [2.364, 9.515, 6.103], [7.235, 5.285, 6.232], [4.909, 7.114, 12.261], [2.251, 3.657, 10.138], [0.721, 7.869, 9.651], [7.882, 2.938, 13.015], [7.411, 5.43, 11.808], [4.112, 3.984, 8.294], [5.928, 7.349, 8.242], [10.37, 1.303, 5.894], [7.166, 5.806, 10.246], [0.611, 2.927, 12.03], [1.483, 3.366, 7.586], [8.169, 9.213, 11.554], [4.293, 8.397, 10.165], [6.515, 0.99, 15.069], [4.05, 5.716, 10.129], [8.346, 4.826, 5.116], [8.303, 4.093, 19.618], [3.065, 5.429, 21.865], [10.064, 0.178, 21.862], [8.102, 9.313, 19.415], [6.564, 7.956, 21.675], [4.961, 4.105, 19.598], [1.272, 4.044, 19.755], [3.084, 8.19, 19.589], [4.716, 6.792, 19.962], [1.511, 2.779, 15.07], [3.529, 10.504, 15.865], [10.065, 3.955, 23.25], [1.308, 9.331, 20.038], [8.313, 2.661, 23.622], [8.352, 1.537, 19.906], [1.314, 1.292, 22.144], [3.082, 4.439, 17.969], [4.814, 7.914, 23.63], [3.065, 3.954, 23.247], [10.068, 4.269, 17.654], [4.816, 1.291, 22.144], [8.155, 6.707, 16.231], [1.338, 6.855, 19.974], [4.853, 9.404, 19.552], [3.063, 2.702, 21.661], [8.488, 0.354, 18.055], [4.799, 1.643, 19.961], [1.318, 5.101, 23.681], [3.064, 0.176, 21.859], [8.314, 6.547, 22.162], [1.314, 2.661, 23.615], [6.608, 6.836, 18.215], [3.007, 8.499, 16.187], [8.315, 10.358, 23.678], [10.065, 5.431, 21.869], [6.432, 8.243, 19.655], [10.064, 9.211, 23.257], [1.327, 0.258, 18.644], [-0.194, 1.577, 18.12], [4.815, 2.66, 23.616], [10.057, 2.706, 21.663], [8.344, 5.594, 18.21], [4.815, 5.1, 23.68], [10.061, 8.166, 19.584], [10.056, 7.958, 21.676], [8.312, 7.915, 23.637], [8.368, 2.05, 16.71], [6.563, 2.704, 21.662], [3.144, 7.028, 17.83], [8.314, 1.294, 22.147], [6.534, 2.772, 19.467], [4.817, 6.543, 22.158], [6.566, 3.953, 23.25], [8.021, 9.49, 16.505], [2.857, 9.551, 18.056], [6.657, 4.1, 17.623], [4.548, 0.4, 17.662], [3.065, 9.209, 23.254], [6.567, 5.429, 21.867], [1.316, 10.356, 23.675], [10.06, 3.018, 19.591], [4.814, 10.356, 23.676], [1.312, 7.915, 23.629], [8.316, 5.102, 23.682], [4.78, 5.548, 18.14], [3.123, 3.011, 19.531], [6.565, 9.209, 23.256], [1.292, 1.584, 20.128], [1.315, 6.544, 22.158], [6.566, 0.176, 21.862], [3.062, 7.954, 21.673], [8.426, 6.772, 19.995], [8.309, 0.134, 14.566], [1.164, 8.179, 15.906], [3.429, 1.896, 14.845], [5.312, 8.926, 16.991], [7.467, 3.493, 14.552], [6.421, 7.614, 16.12], [6.646, 2.579, 16.018], [-0.122, 2.6, 16.255], [3.634, 7.656, 14.552], [4.782, 2.289, 16.5], [6.492, 1.167, 18.031], [8.891, 1.687, 13.19], [10.069, 6.858, 18.003], [8.976, 8.736, 14.02], [1.324, 5.567, 18.239], [0.58, 1.593, 13.488], [5.288, 6.173, 16.203], [2.865, 1.572, 18.131], [6.157, 8.211, 14.328], [-0.239, 0.658, 15.218], [9.694, 8.204, 16.084], [8.02, 6.738, 12.542]]}, "run_times": ["melt and quench of 2 cells with the learned potential PET-MAD, 64 runs (166 atoms): 2,047 to 6,101 s each on 4 vCPUs (AMD EPYC, Intel Xeon).", "r²SCAN relaxation, 128 runs (166 atoms): 127 to 1,337 s each on 16 vCPUs (AMD EPYC, Intel Xeon).", "HSE06 single point, 4 runs (166 atoms): 655 to 1,292 s each on 16 vCPUs (AMD EPYC, Intel Xeon)."]}